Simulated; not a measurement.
{"property": "capture of carriers at a defect's level", "host": "Hf₀.₅Zr₀.₅O₂ in hafnia's polar orthorhombic form, with Hf and Zr in alternate (001) planes", "formula": "HfZrO4", "space_group": "Pc", "defect": "Al on a site of Zr next to C on a site of O", "symbol": "Al_Zr–C_O", "level": "(+3/+2)", "lies_on": "site 1 of O's 4 kinds (1 Hf and 2 Zr at a mean 2.11 Å in the crystal)", "series": ["Capture at the levels of Al_Zr–C_O in Hf₀.₅Zr₀.₅O₂ in hafnia's polar orthorhombic form, with Hf and Zr in alternate (001) planes", "Capture at the (+3/+2) level of Al_Zr in Hf₀.₅Zr₀.₅O₂ in hafnia's polar orthorhombic form, with Hf and Zr in alternate (001) planes, alone and with a neighbouring defect", "Capture at the (+3/+2) level of C_O in Hf₀.₅Zr₀.₅O₂ in hafnia's polar orthorhombic form, with Hf and Zr in alternate (001) planes, alone and with a neighbouring defect"], "method": "Every value is calculated by DFT, and not measured, in our plane-wave PAW DFT code. Each is under its method's name: the screened hybrid HSE06; DD-r²SCAN, which is r²SCAN with a share of 1/ε∞ = 0.205 of unscreened exact exchange; the middle-range hybrid HISS; or plain r²SCAN, whose gap is too narrow. The cell has 144 sites, on r²SCAN's lattice, with one mean-value k-point and smooth cutoffs centred on 510 eV (HSE06 and HISS) and 540 eV (DD-r²SCAN and r²SCAN). Each charge's start came from a search of many sites, shapes and spins in r²SCAN and HSE06, on an earlier build. HSE06 relaxed those starts. To find two states that a downhill path joins, one charge's structure is then given the other charge and relaxed. Each method relaxed both states at those spins, and followed each along the line through the minima, with closed shells kept unpolarised. Lower electronic states were searched for at both minima's structures, and not at the other points. The points take a looser SCF tolerance than the default, which moved a test's energy by under 0.2 meV. Where the carrier leaves its orbital on the defect, the difference of the two curves is extended as a straight line. Levels have Kumagai and Oba's correction (Phys. Rev. B 89, 195205), and count from that method's own band edges. The ions beyond the cell are added, as a second vibration that a point charge displaces, to the relaxation energies, Huang–Rhys factors, light, barriers and cross-sections. Cross-sections follow Alkauskas, Yan and Van de Walle (Phys. Rev. B 90, 075202), on each method's anharmonic curves. All take HSE06's electron–phonon coupling with the bands within 26 meV of the edge, uncorrected for the cell's charge, and a point charge's Sommerfeld factor at HSE06's harmonic mean mass. That analysis is by our own code. There is no spin–orbit coupling, dispersion term, vibrational entropy or narrowing of the gap by vibrations.", "lab_check": {"result": "This kind missed most of the marks that were set before it was compared with measurements. Only its levels passed. The figures are HSE06's, mostly for Si, Ge and GaN, and no gate oxide or silicon nitride was checked.", "levels": "Passed in HSE06 and DD-r²SCAN, and missed in the other two. 55 of 57 were found, and missed by 0.13 eV on average (10% of the gap), and by up to 0.67. DD-r²SCAN's missed by 0.13, HISS's by 0.18 and r²SCAN's by 0.28. Differences within a host missed by 0.14 eV, which is 90% of their mean size, though those over 0.2 eV had the right sign in 93% of pairs. The only three in oxides (Ga₂O₃ and ZnO) were all about 0.4 eV too shallow (34 to 71% of their depth). HSE06's gaps of GaN and AlN are 8% too narrow, and the other hybrids' 5 to 16% too wide. Oxides' gaps may be further off.", "relaxation_energies": "Missed. 20 were too large by 0.17 eV on average (53% of the measured mean), as an offset and not a factor, and the other hybrids' were larger still. In GaN about 0.07 eV of that comes from how the measured ones are defined. Changes within a host were good to 28%, and those over 0.1 eV had the right sign in 96% of pairs. Ten phonon energies were 37% too low, largely as they leave out the ions beyond the cell.", "light": "Missed. All 16 energies were too low, by 0.45 eV on average (17%; DD-r²SCAN's missed by 12% and HISS's by 11%) and by up to 1.3 in ZnO, though changes over 0.2 eV within a host all had the right sign. Ten widths in GaN were within 11% on average, but their order was unreliable.", "cross_sections": "Missed badly. 30 of 44 got a value. The 16 that release under three times their relaxation energy were off by a median factor of 10, and by up to 10⁵. The other 14 were off by a median factor of about 6,000, and by up to 10¹⁰ or more, nearly all too low, as were all 7 at attractive centres.", "barriers": "Missed. The cross-sections' own had a value for only 11, which missed by 0.02 eV on average, or as much as their size. Of the 16 classical barriers on the curves, 8 were under 0.1 eV, and the rest were 0.12 to 2.3 eV. So a high barrier or a small cross-section here doesn't show that the real capture is slow."}, "known_error": "A random sample, of 69 levels of 25 defects, was repeated in HSE06 in a cell about twice as large, at one k-point. In gaps over 2 eV the levels moved by 0.3% of the gap on average, the relaxation energies by 1.5% of their mean and the barriers by 5% of theirs. In narrower gaps those were 1.3%, 7% and 27%, the last mostly in a few cases. Cross-sections typically moved under twofold, but at worst by over 10⁵ (in Ge). By the later, fuller set of those repeats, about one in nine distances between the minima, and one in seven Huang–Rhys factors, moved by 10% or more. Searching 26 crossings in all coordinates changed their barriers by about 20% of their mean, and lowered 5 by over 0.1 eV. In a small cell, VASP's HSE06 repeated 172 sums of the two relaxation energies to 0.3% of their mean in the wider gaps, and to 0.5% in the narrower. In one more it ended in another electronic state, and was 55% higher. A barrier that rests on an extended curve is rough. Searching 61 defects again, with three times the random moves, found a lower state at 7 of their 183 stable charges (4%).", "definitions": "Q is the mass-weighted distance along the straight line from the higher charge's minimum (x = 0) to the lower's (x = 1). A charge's relaxation energy is its energy at the other's structure above its own minimum. Its phonon energy is from the cell's curvature along Q about that minimum, and its Huang–Rhys factor counts the phonons in its relaxation. A barrier on the curves is the least classical energy at which the two states meet, with the carrier at its band's edge. Tunnelling or a crossing off the line can make a real activation energy far lower, and a repulsive centre's field adds to it. Marcus's is (released − λ)²/4λ, for the mean relaxation energy λ, where the two are within twofold. A capture is inverted if it releases more than the final charge's relaxation energy. Light's energies are vertical ones, between the level and that band's edge. They're given where they lie in the gap and both charges keep the carrier on the defect, and don't show that it glows. A width is at half height, for a Gaussian. It takes one vibration along the line for all those in the cell, and so is narrower than they would give wherever soft and stiff ones both take part. A cross-section is for direct capture by many phonons alone, into one final structure, and is the coefficient over √(3kT/m), with the density-of-states mass. It leaves out capture through excited or hydrogen-like states, other vibrations, Auger capture and light, so a real one can be far larger. The carrier is taken to be in its band, though many oxides trap holes by themselves. A host's atom between the sites, with an empty site beside it, has sometimes just swung aside by about 1 Å, with its bonds whole. A small v is a vacancy.", "notes_with_values_in_HSE06_unless_they_name_another_method": ["In this host HSE06 traps a hole with no defect, about 0.35 eV from its band's edge. So a defect binds one only by as much as its level is deeper than that.", "Some of these results are doubtful; see the notes after them."], "band_gap_eV": {"HSE06": 5.62, "DD-r²SCAN": 6.33, "HISS": 6.49, "r²SCAN": 4.47}, "level_above_valence_band_eV": {"HSE06": 3.38, "DD-r²SCAN": 3.63, "HISS": 3.91, "r²SCAN": 2.48}, "distance_between_the_minima_u½Å": {"HSE06": 2.74, "DD-r²SCAN": 2.7, "HISS": 2.68, "r²SCAN": 2.71}, "longest_move_of_an_atom_Å": {"HSE06": 0.32, "DD-r²SCAN": 0.31, "HISS": 0.31, "r²SCAN": 0.33}, "part_of_each_relaxation_energy_from_ions_beyond_the_cell_eV": 0.29, "states": [{"charge": 3, "net_spin_μB": 0, "structure_in_HSE06": "One Al lies between the sites, with 4 O at 1.80 to 1.95 Å, 1 C at 1.96 Å, 1 Hf at 2.90 Å and 1 Zr at 2.90 Å. One C lies between the sites, with 2 O at 1.28 to 1.30 Å and 1 Al at 1.96 Å. A 7-fold site of Zr is empty, 1.01 Å from the Al and 1.03 Å from the C. A 3-fold site of O is empty, 2.85 Å from the Al and 2.02 Å from the C. The two empty sites are 2.03 Å apart. Those two atoms are 1.96 Å apart.", "relaxation_energy_eV": {"HSE06": 1.68, "DD-r²SCAN": 1.75, "HISS": 1.82, "r²SCAN": 1.58}, "phonon_energy_meV": {"HSE06": 38, "DD-r²SCAN": 40, "HISS": 41, "r²SCAN": 38}, "Huang_Rhys_factor": {"HSE06": 40.0, "DD-r²SCAN": 40.0, "HISS": 41.0, "r²SCAN": 38.0}}, {"charge": 2, "net_spin_μB": 1, "structure_in_HSE06": "One Al lies 0.82 Å from a 7-fold site of Zr, with 4 O at 1.80 to 1.96 Å and 1 C at 1.93 Å. One C lies between the sites, with 2 O at 1.38 to 1.40 Å, 1 Al at 1.93 Å and 1 Zr at 2.87 Å. A 3-fold site of O is empty, 2.68 Å from the Al and 1.74 Å from the C. Those two atoms are 1.93 Å apart.", "relaxation_energy_eV": {"HSE06": 1.41, "DD-r²SCAN": 1.5, "HISS": 1.58, "r²SCAN": 1.33}, "phonon_energy_meV": {"HSE06": 40, "DD-r²SCAN": 42, "HISS": 43, "r²SCAN": 39}, "Huang_Rhys_factor": {"HSE06": 32.0, "DD-r²SCAN": 33.0, "HISS": 34.0, "r²SCAN": 30.0}}], "electron_capture": {"reaction": "Al_Zr–C_O(+3) + e⁻ → Al_Zr–C_O(+2)", "centre": "attractive", "energy_released_eV": {"HSE06": 2.24, "DD-r²SCAN": 2.71, "HISS": 2.58, "r²SCAN": 1.99}, "barrier_rests_on_an_extended_curve_in": "DD-r²SCAN, HISS and r²SCAN", "Marcus's_barrier_eV": {"HSE06": 0.08, "DD-r²SCAN": 0.18, "HISS": 0.11, "r²SCAN": 0.05}, "emitted_light_eV": {"HSE06": 0.83, "DD-r²SCAN": 1.2, "HISS": 1.0, "r²SCAN": 0.66}, "its_width_at_0_K_eV": {"HSE06": 0.51, "DD-r²SCAN": 0.54, "HISS": 0.56, "r²SCAN": 0.5}, "absorbed_light_that_frees_the_carrier_eV": {"HSE06": 3.92, "DD-r²SCAN": 4.45, "HISS": 4.4, "r²SCAN": 3.57}, "doubts_on_the_cross_section": "With the coupling at Al_Zr–C_O(+3) instead, HSE06 gives 4.4e-17 cm². An attractive centre often captures much faster through its hydrogen-like states.", "direct_multiphonon_cross_section_at_300_K_cm²": {"HSE06": 1e-15, "DD-r²SCAN": 1.2e-17, "HISS": 2.4e-16, "r²SCAN": 7.4e-15}, "its_range_among_the_hybrids_in_decades": 1.9, "in_HSE06": {"coupling_eV_per_u½Å": 0.015, "coupling_taken_at": "Al_Zr–C_O(+2)", "Sommerfeld_factor_at_300_K": 28.0, "coefficient_at_300_K_cm³_per_s": 8.9e-09, "cross_section_cm²": {"150 K": 1e-15, "450 K": 1.5e-15}, "its_activation_energy_near_300_K_eV": 0.02}}, "hole_capture": {"reaction": "Al_Zr–C_O(+2) + h⁺ → Al_Zr–C_O(+3)", "centre": "repulsive", "energy_released_eV": {"HSE06": 3.38, "DD-r²SCAN": 3.63, "HISS": 3.91, "r²SCAN": 2.48}, "Marcus's_barrier_eV": {"HSE06": 0.55, "DD-r²SCAN": 0.62, "HISS": 0.72, "r²SCAN": 0.18}, "emitted_light_eV": {"HSE06": 1.7, "DD-r²SCAN": 1.88, "HISS": 2.09, "r²SCAN": 0.9}, "its_width_at_0_K_eV": {"HSE06": 0.66, "DD-r²SCAN": 0.68, "HISS": 0.7, "r²SCAN": 0.63}, "absorbed_light_that_frees_the_carrier_eV": {"HSE06": 4.79, "DD-r²SCAN": 5.13, "HISS": 5.5, "r²SCAN": 3.81}, "doubts_on_the_cross_section": "With the coupling at Al_Zr–C_O(+2) instead, HSE06 gives 4.8e-23 cm².", "direct_multiphonon_cross_section_at_300_K_cm²": {"HSE06": 1.3e-21, "DD-r²SCAN": 2e-22, "HISS": 2.9e-23, "r²SCAN": 2.2e-18}, "its_range_among_the_hybrids_in_decades": 1.7, "in_HSE06": {"coupling_eV_per_u½Å": 0.091, "coupling_taken_at": "Al_Zr–C_O(+3)", "Sommerfeld_factor_at_300_K": 0.00048, "coefficient_at_300_K_cm³_per_s": 9.4e-15, "cross_section_cm²": {"150 K": 1.5e-23, "450 K": 2.9e-20}, "its_activation_energy_near_300_K_eV": 0.19}}, "agreement_between_methods": {"the_level_lies": {"in the gap's upper half": "HSE06, DD-r²SCAN, HISS and r²SCAN"}, "the_lower_barrier_on_the_curves_is": {"the electron's": "HSE06, DD-r²SCAN and HISS", "neither, within 0.05 eV or both too high": "r²SCAN"}, "the_electron's_capture_is": {"inverted": "HSE06, DD-r²SCAN, HISS and r²SCAN"}, "the_hole's_capture_is": {"inverted": "HSE06, DD-r²SCAN, HISS and r²SCAN"}, "range_of_λ_among_the_hybrids_as_percent_of_its_mean": 10}, "atoms_in_HSE06": {"orbital_that_takes_the_carrier": "By Löwdin's projections at x = 0.5 and one k-point, which can make like atoms differ, it has 48% on C1 (mostly p), 12% on O1 (mostly p), 8% on O2 (mostly p) and 6% on Hf1 (mostly d), and 2% on the half of the atoms that is furthest from the defect.", "bonds_and_near_distances_that_change_most_Å_from_+3_to_+2": ["Hf4–O1 2.492 → 2.343", "Zr2–C1 2.982 → 2.870", "O1–C1 1.277 → 1.380", "O2–C1 1.296 → 1.398", "Hf3–O2 2.366 → 2.272", "Hf2–Al1 2.901 → 2.991"], "columns": "atom | place at x = 0, in Å from the defect's middle | move to x = 1, in Å | moments at x = 0 and 1, in μB | Bader charges likewise", "nearest_atoms": ["Al1 | 0.08 1.36 0.07 | 0.00 -0.19 0.01 | 0.00 0.06 | 2.55 2.54", "C1 | -0.74 -0.39 0.40 | 0.15 -0.25 -0.14 | 0.00 0.49 | 1.08 0.38", "O1 | -1.68 -0.76 -0.39 | -0.10 0.02 -0.05 | 0.00 0.13 | -1.32 -1.30", "O2 | -0.77 -0.84 1.61 | -0.02 -0.01 0.02 | 0.00 0.10 | -1.35 -1.30", "O3 | 1.28 1.47 1.40 | 0.00 -0.02 -0.01 | 0.00 0.00 | -1.49 -1.49", "O4 | -1.18 1.79 -1.19 | 0.04 -0.01 0.03 | 0.00 0.01 | -1.50 -1.50", "O5 | 1.48 1.41 -1.15 | 0.00 0.01 0.01 | 0.00 0.00 | -1.49 -1.49", "O6 | -1.28 1.80 1.38 | 0.02 -0.03 -0.01 | 0.00 0.01 | -1.46 -1.47", "O7 | 1.45 -3.33 -1.11 | 0.02 -0.06 -0.01 | 0.00 0.01 | -1.40 -1.41", "Hf1 | 0.17 -2.42 -2.57 | 0.00 0.01 0.04 | 0.00 0.03 | 2.75 2.75", "Zr1 | 2.70 -2.35 0.24 | -0.04 0.01 0.00 | 0.00 0.03 | 2.72 2.71", "O8 | 0.67 3.59 -0.47 | 0.07 0.11 -0.08 | 0.00 0.00 | -1.41 -1.38", "O9 | 3.27 -0.64 -0.61 | 0.00 0.00 0.01 | 0.00 0.00 | -1.36 -1.37", "O10 | 1.88 -1.29 1.87 | 0.03 -0.01 0.04 | 0.00 0.01 | -1.37 -1.37", "Hf2 | 0.24 2.75 -2.48 | 0.00 0.01 0.02 | 0.00 0.00 | 2.78 2.78", "Hf3 | -2.46 0.43 2.68 | 0.04 -0.03 -0.06 | 0.00 0.02 | 2.79 2.80", "Zr2 | -2.84 -2.49 0.20 | 0.03 0.04 -0.01 | 0.00 0.02 | 2.74 2.74", "Hf4 | -2.38 0.43 -2.46 | 0.02 -0.03 0.06 | 0.00 0.01 | 2.80 2.80"]}, "curves_in_HSE06": {"columns": "x | Q in u½Å | the cell's energy in eV above its own minimum, of Al_Zr–C_O(+3) | of Al_Zr–C_O(+2). Brackets mark a point that the curve leaves out, as one charge's electrons are changing their state there or before it, and a dash one that wasn't obtained.", "points": ["-1.37 | -3.76 | 2.633 | –", "-1.03 | -2.82 | 1.419 | –", "-0.68 | -1.86 | 0.603 | (2.402)", "-0.32 | -0.88 | 0.135 | 1.732", "0.00 | 0.00 | 0.000 | 1.123", "0.25 | 0.68 | 0.084 | 0.690", "0.50 | 1.37 | 0.340 | 0.330", "0.75 | 2.05 | 0.776 | 0.087", "1.00 | 2.74 | 1.392 | 0.000", "1.32 | 3.62 | 2.433 | 0.153", "1.63 | 4.47 | 3.676 | 0.601", "1.97 | 5.39 | 5.158 | 1.389", "2.33 | 6.39 | (6.798) | 2.577"]}, "host_crystal": {"primitive_cell_Å": ["0.0000 5.0511 0.0000", "-0.0077 0.0000 5.0781", "5.2654 0.0000 -0.0080"], "supercell_matrix": [[-2, 1, -1], [1, -2, -1], [-1, -2, 1]], "nearest_image_Å": 12.5, "means_over_directions_in_r²SCAN": {"optical_permittivity": 4.88, "static_permittivity": 23.6, "mean_longitudinal_optical_phonon_meV": 83}, "masses_of_one_band_and_valley_in_HSE06": {"electron": {"density_of_states": 1.8, "harmonic_mean": 1.8}, "hole": {"density_of_states": 2.5, "harmonic_mean": 1.7}}}, "notes_on_the_results": {"notes_with_values_in_HSE06_unless_they_name_another_method": ["In Al_Zr–C_O(+3), Al has left its site.", "In Al_Zr–C_O(+3), C has left its site.", "In Al_Zr–C_O(+2), C has left its site."]}, "run_times": ["HSE06 relaxation and search for lower electronic states in our DFT code, 3 runs (144 atoms): 32 to 36 s each on one H100.", "HSE06 in our DFT code: both charges' relaxations, the points of both curves, and the searches for lower electronic states (144 atoms): 210 s on one H100.", "HSE06 relaxation of the perfect supercell, and band edges in the primitive cell, in our DFT code (144 atoms): 24 s on one H200.", "HSE06 electron–phonon couplings with the band edges in our DFT code (144 atoms): 160 s on one H100.", "DD-r²SCAN in our DFT code: both charges' relaxations, the points of both curves, and the searches for lower electronic states (144 atoms): 268 s on one H100.", "DD-r²SCAN relaxation of the perfect supercell, and band edges in the primitive cell, in our DFT code (144 atoms): 24 s on one H200.", "HISS in our DFT code: both charges' relaxations, the points of both curves, and the searches for lower electronic states (144 atoms): 270 s on one H100.", "HISS relaxation of the perfect supercell, and band edges in the primitive cell, in our DFT code (144 atoms): 34 s on one H200.", "r²SCAN in our DFT code: both charges' relaxations, the points of both curves, and the searches for lower electronic states (144 atoms): 1,307 s on 32 vCPUs (AMD EPYC 9755).", "r²SCAN relaxation of the perfect supercell, and band edges in the primitive cell, in our DFT code (144 atoms): 17 s on 32 vCPUs (AMD EPYC)."]}